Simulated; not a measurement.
{"formula": "BiSb3Te6", "space_group": "R3m", "property": "piezoelectric response", "method": {"name": "r²SCAN+rVV10, from the Berry phases and stresses of strained cells, the Born charges and the vibrations at Γ, at 0 K, with the response to a field in r²SCAN", "program": "dft", "known_error": "In our tests of r²SCAN on three crystals like wurtzite, d₃₃ was 2 to 20% from the measured one, and a soft crystal's coefficients, or those whose electrons' and atoms' parts largely cancel, can be much further off."}, "notes": ["The coefficients are the independent ones of one domain, in Voigt's notation, with x along a and y in the plane of a and b. e is for a held strain, and d for a free crystal.", "The values leave out spin–orbit coupling.", "The remaining notes are on the crystal's structure and ground state.", "The ground state's two gaps alone don't show whether spin–orbit coupling has inverted the bands.", "Without spin–orbit coupling, the gap in r²SCAN+rVV10 of a compound of Pb, Bi or Po can be far wider than the real one, as it is in PbTe and Bi₂Te₃.", "With spin–orbit coupling a gap in r²SCAN+rVV10 is usually too narrow, unless the bands are inverted, so it needn't be nearer the real one than the gap without."], "caution": "Some of these results are doubtful; see the notes after them.", "values": {"largest_longitudinal_e_C_per_m2": null, "largest_longitudinal_d_pC_per_N": null, "largest_shear_d_pC_per_N": null, "size_of_hydrostatic_d_pC_per_N": null, "largest_longitudinal_g_mV_m_per_N": null, "largest_thickness_coupling_k2_percent": null, "largest_shear_thickness_coupling_k2_percent": null, "largest_clamped_film_e31f_C_per_m2": null, "largest_harvesting_figure_GPa": null, "e_C_per_m2": null, "d_pC_per_N": null}, "structure": {"cell": {"a": 4.309, "c": 62.289}, "sites": [["Bi", "3a", 0, 0, 0], ["Sb", "3a", 0, 0, 0.1035], ["Sb", "3a", 0, 0, 0.5], ["Sb", "3a", 0, 0, 0.6017], ["Te", "3a", 0, 0, 0.1937], ["Te", "3a", 0, 0, 0.2999], ["Te", "3a", 0, 0, 0.4098], ["Te", "3a", 0, 0, 0.6949], ["Te", "3a", 0, 0, 0.8017], ["Te", "3a", 0, 0, 0.9081]], "relaxed_in": "r²SCAN+rVV10", "starting_structure": "a calculated one from the Materials Project"}, "ground_state": {"method": "r²SCAN+rVV10", "program": "dft", "energy_above_hull_meV_per_atom": 0, "magnetic_order": "none"}, "notes_on_the_results": {"notes": ["The numbers that follow are only as calculated, and are too unsure to count as results. The response to a field didn't converge with the k-points. The DFT code puts the error of ε∞ at 6.6.", "Piezoelectric stress coefficients, with x along a and y in the plane of a and b: e₁₅ = 0.15, e₂₂ = −0.19, e₃₁ = 0.01 and e₃₃ = 0.08 C/m². Strain coefficients, for a free crystal, as calculated but too unsure to count: d₁₅ = 4.9, d₂₂ = −2.5, d₃₁ = −0.5 and d₃₃ = 2.9 pC/N.", "Elastic constants, with the atoms free and no field: C₁₁ = 75.0, C₁₂ = 19.4, C₁₃ = 18.8, C₃₃ = 33.1, C₄₄ = 19.7 and C₁₄ = 10.3 GPa.", "The longitudinal e is largest in size along (x, y, z) = (0.00, −0.92, 0.39), at +0.26 C/m². Of that, +0.02 comes from the electrons with the atoms held, and +0.24 from the atoms' shifts, to which the vibration at 63 cm⁻¹ (49% Sb and 43% Te, by kinetic energy) gives +0.51.", "A plate's most nearly longitudinal thickness vibration has a coupling k² of up to 0.1%, with the plate's normal along c. Along it, the static permittivity with the cell held is 28.4, and the stiffness against stretching is 33 GPa. A shear thickness vibration's k² is up to 0.1%, with the normal along a. Its motion is along (x, y, z) = (0.00, 0.83, 0.56), with an e of 0.24 C/m² in size and a stiffness at zero field of 34.8 GPa. The static permittivity along that normal is 183.", "In a film that its substrate holds in the plane, the transverse coefficient e₃₁,f, which is the charge on its faces for a stretch in the plane, is up to 0.18 C/m² in size, with the film's normal along (x, y, z) = (0.00, −0.90, 0.43). With that normal, e₃₁,f is −0.18 C/m² for a stretch along (x, y, z) = (1.00, 0.00, 0.00), against −0.07 for one across that. Of the −0.18, −0.02 comes from the electrons with the atoms held, and −0.16 from the atoms' shifts, to which the vibration at 63 cm⁻¹ (49% Sb and 43% Te, by kinetic energy) gives −0.27. The harvesting figure e₃₁,f²/ε is under 0.1 GPa.", "In size, the largest longitudinal d is 3.7 pC/N, along (x, y, z) = (0.00, −0.87, 0.50). The largest voltage coefficient g of a plate with electrodes on its faces, which is d over the free crystal's permittivity, both along its normal, is 11.4 mV m/N, along c. The largest shear coefficient of any cut is 7.1 pC/N in size, with the field along a, and the shear in a plane that contains the field. The hydrostatic coefficient, which is the polarisation that an equal pressure on all sides gives, is 1.9 pC/N in size. For a field along the polar axis, in whichever sense gives the larger result, the least of the three principal strain coefficients is −0.5 pC/N. That is no further from zero than its error of 0.8 pC/N, so its sign isn't settled."]}, "run_times": {"this_property": ["r²SCAN+rVV10 finite-difference Γ-point phonons with their ground state (10 atoms, 169 k-points): 12 min on 16 vCPUs (AMD EPYC).", "r²SCAN DFPT permittivity and Born charges with their ground state, 2 runs (10 atoms): 11 min (169 k-points, 1,176-point k-mesh for the field's response in a reduced basis) and 87 min (484 k-points, 2,904-point k-mesh for the field's response in a reduced basis) on 32 vCPUs.", "r²SCAN+rVV10 single point with Berry-phase polarisation, 5 runs (10 atoms, 11×11×11 k-mesh): 2.6 to 8.6 min each on 16 vCPUs (AMD EPYC), summing to 32 min.", "Together these used 64 vCPU-hours."]}}